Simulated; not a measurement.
{"reaction": "[FeBr(H₂O)₅]²⁺ + Br⁻ ⇌ [FeBr₂(H₂O)₄]⁺ + H₂O", "what": "Binding of Br⁻, to give Fe(III) with 2 × bromide, at a net charge of +1", "ligand": {"name": "bromide", "as_a_neutral_molecule": "HBr", "SMILES_without_its_movable_protons,_and_with_its_donors_numbered": "[Br-:1]"}, "about": "An equilibrium in water at 25 °C and infinite dilution, of the sort that decides what wet etches, cleans and polishes dissolve and keep in solution. A complex here has one central atom, and is given in its lowest form found, with whatever number of bound waters that has. Ions and ligands are crossed to fill series, so many of these species would really precipitate, polymerise or react further, or form too slowly to be seen, and none of that is considered.", "series": ["Binding of Br⁻, to give M(III) with 2 × bromide, at a net charge of +1", "Binding of L, with a charge of −1, to give Fe(III) with 2 × L, at a net charge of +1", "Binding of Br⁻, to give Fe(III) with n × bromide, at a net charge of +3 − n"], "method": {"solvent": "There are two models of the water, both inside a continuum. The fuller one gives each solute 12 explicit outer waters, beyond any that are bound to its centre. The other has no outer waters. The continuum has no hydrogen bonds, and hydrates small or highly charged ions too weakly, so without outer waters a reaction that neutralises charge is often too favourable by many powers of ten.", "structures": "The learned potential OrbMol-v2, with a cheap continuum and corrections from DFT, searched the number of bound waters, the donors, the protons' places, the shape and the conformation. The lowest forms were then relaxed in B3LYP-D4 by PySCF, in C-PCM water with SMD's radii, with def2-SVP on H to F, def2-TZVP on heavier atoms (less the main groups' f functions), and diffuse functions on N, chalcogens and halogens. They were ranked by their free energy in ωB97M-V, the main method, less 8 kJ/mol for each bound water, which is our estimate of its gain from outer waters. The lowest was given outer waters, as were any close second and any likely form with one or two more bound waters, which may last only among outer ones. The lowest of those was then taken, by that method and the potential's vibrations, or by DFT's own where those were in doubt. It's used in every method. The model with no outer waters uses the form from which that cluster was begun, which needn't be its own lowest. Except under its clusters, a species is described below as it is with no outer waters.", "outer_waters": "The learned potential searched about 250 arrangements of the outer waters on that form, and B3LYP-D4 relaxed the whole of the likeliest cluster in which the solute keeps its protons and ligands. Its vibrations are from one-sided differences of DFT's forces, less the potential's estimate of their anharmonic error. A solute X has the chemical potential of X(H₂O)₁₂, less that of (H₂O)₁₂ at a twelfth of the liquid's concentration. One minimum so stands for the liquid's many arrangements. Bound waters may come off as it relaxes, which leaves more than 12 outer ones, and those further ones are subtracted at water's own chemical potential. The solute's conformation isn't searched again among the waters, so it may keep an inner hydrogen bond that they would really open. A free ligand, or an ion with only water's ligands, usually has the mean of two or three independent searches. Any CCSD(T) value with outer waters is ωB97M-V's, plus what CCSD(T) changes in the reaction without them, in which each proton is for this counted as H₃O⁺ less H₂O. There is none if a species has another form among the waters.", "free_energies": "All methods share the terms for nuclear motion: a rigid rotor with B3LYP-D4's unscaled harmonic vibrations, from differences of its forces, with Grimme's free-rotor entropy for modes under about 100 cm⁻¹. Small imaginary wavenumbers, which waters' nearly free turns often give, count as real. The terms include the spin's multiplicity and the symmetry number, which for a complex and its clusters is that of its donors on the nearest ideal polyhedron, halved if it's chiral and its ligand isn't. A linear complex has the whole molecule's, if that is larger. Other forms, conformers and orbital degeneracy aren't counted. Solutes are at 1 mol/L, and water is the pure liquid.", "stand_ins": "So it searched again, with a closed-shell element standing in for the centre, for the forms of [FeBr(H₂O)₅]²⁺, and for the forms of [FeBr₂(H₂O)₄]⁺. DFT relaxed both results with the real element, and the second was taken if it was clearly lower or a new form.", "energies": "Final energies are single points by PySCF, in the def2-TZVPD basis with density fitting, in SMD's continuum of water at 25 °C, with SMD18's radii for Br and I and at least 2 Å for each metal. Elements past Kr have def2's scalar-relativistic core potentials, and there is no other relativity, no spin–orbit coupling and no counterpoise correction. The second continuum is C-PCM, with 1.2 times the van der Waals radii (1.32 Å for H, and at least 2.4 Å for metals) and no surface tensions. The values in a vacuum are on the same structures. There most ions with two or more negative charges don't bind their last electrons, which only the basis holds in. Open shells are unrestricted. Several fillings of the centre's open shell were tried where its levels lie close.", "water": "With outer waters, a water molecule's chemical potential is the step from (H₂O)₁₂ to (H₂O)₁₃, by the means of about 16 searches of each. Without them, it's that of one molecule in the continuum, at 55.34 mol/L.", "properties": "Charges, spins and Wiberg's bond orders are of ωB97M-V's orbitals in SMD, in intrinsic atomic orbitals that are built on the free atoms' Hartree–Fock orbitals. The frontier levels are that calculation's too, where the lowest empty one is often a diffuse state, and the dipole is about the centre of mass.", "tests": "Of 464 species that were searched again with twice the starts, 13 came out over 14 kJ/mol lower with outer waters, which is 2.5 powers of ten in a constant, and 13 as much higher. The largest fall was 25 kJ/mol. Of 925 searches of outer waters on ions that had several, 1 ended over 25 kJ/mol above their middle one, or the lower of two. Such a stray is left out, but wouldn't be noticed in a complex with a ligand, which nearly always has only one. In 189 reactions with no outer waters, ωB97M-V/def2-QZVPPD was 2.9 kJ/mol from the main method on average (4.2% of their free energies' mean size). In 189 reactions with no outer waters, ωB97M-V by Psi4 was 0.9 kJ/mol from the main method on average (1.3% of their free energies' mean size).", "runs": "The runs below include those on rival forms, whose warnings needn't apply to the forms that are used."}, "results": [{"model": "with 12 outer waters", "equation": "[FeBr(H₂O)₅]²⁺ + Br⁻ ⇌ [FeBr₂(H₂O)₄]⁺ + H₂O", "known_error": "Against 553 binding constants that were measured, or follow from measured constants, ωB97M-V's values with 12 outer waters were 2.5 powers of ten off on average (50% of their mean size), with a mean error of +1.8. The other methods' average misses were: PBE0-D3(BJ) 3.3, r²SCAN-D4 2.9, CCSD(T) 2.5 (on 131). Between like-charged cases that differ only in the ion or the ligand, the 2741 changes were off by 67% of their measured mean size, and 92% of the 1754 of a power of ten or more had the right sign. Within one oxidation state, the 2708 changes were off by 67% of their measured mean size, and 92% of the 1736 of a power of ten or more had the right sign. The check of ωB97M-V, whose marks were 2 powers of ten, 50% and 85%, was missed. For the 270 with a ligand that we class, like this one, as binding by one donor, the mean error was +0.3, with a standard deviation of 1.9. For the 137 with this case's charges, the mean error was +1.3, with a standard deviation of 2.0. For the 19 with this ion, the mean error was +2.4, with a standard deviation of 4.2. For the 9 with this ligand, the mean error was −0.7, with a standard deviation of 1.3.", "scatter": "Independent searches of one solute's outer waters scatter by about 6 kJ/mol, which here is a standard deviation of about 1.5 in the value.", "log₁₀ K of binding": {"ωB97M-V": -1.7, "PBE0-D3(BJ)": -1.1, "r²SCAN-D4": -1.6}, "agreement": "The 3 methods agree in sign, and span 0.6, or 35% of ωB97M-V's value. They share the structures and the model of the water, whose errors aren't in that spread."}, {"model": "with no outer waters", "equation": "[FeBr(H₂O)₅]²⁺ + Br⁻ ⇌ [FeBr₂(H₂O)₄]⁺ + H₂O", "known_error": "Against 553 binding constants that were measured, or follow from measured constants, ωB97M-V's values with no outer waters were 9.3 powers of ten off on average (185% of their mean size), with a mean error of +9.3. The other methods' average misses were: PBE0-D3(BJ) 10.0, r²SCAN-D4 10.1, LC-ωPBE-D3(BJ) 10.4, CCSD(T) 9.1 (on 188). Between like-charged cases that differ only in the ion or the ligand, the 2741 changes were off by 121% of their measured mean size, and 93% of the 1754 of a power of ten or more had the right sign. Within one oxidation state, the 2708 changes were off by 120% of their measured mean size, and 93% of the 1736 of a power of ten or more had the right sign. The check of ωB97M-V, whose marks were 2 powers of ten, 50% and 85%, was missed. For the 270 with a ligand that we class, like this one, as binding by one donor, the mean error was +6.9, with a standard deviation of 5.1. For the 137 with this case's charges, the mean error was +7.7, with a standard deviation of 4.2. For the 19 with this ion, the mean error was +18.2, with a standard deviation of 9.7. For the 9 with this ligand, the mean error was +8.0, with a standard deviation of 1.6.", "log₁₀ K of binding": {"ωB97M-V": 9.1, "PBE0-D3(BJ)": 10.4, "r²SCAN-D4": 10.8, "LC-ωPBE-D3(BJ)": 10.2}, "agreement": "The 4 methods agree in sign, and span 1.7, or 19% of ωB97M-V's value. They share the structures and the model of the water, whose errors aren't in that spread.", "in_another_continuum": {"ωB97M-V in C-PCM": 9.4}}], "free_energy's_parts_kJ_per_mol": {"ωB97M-V energy in a vacuum": -845.2, "ωB97M-V SMD solvation": 800.4, "B3LYP-D4 nuclear motion, with spin and symmetry": -6.9, "total with no outer waters": -51.7, "ωB97M-V change to the model with outer waters": 61.5, "total with 12 outer waters": 9.8}, "species": [{"species": "[FeBr(H₂O)₅]²⁺", "spin": "sextet", "spins_tried": ["sextet"], "ωB97M-V_⟨S²⟩": 8.757, "coordination_number": 6, "shape": "octahedral", "opposite_each_other": ["Br and H₂O", "H₂O and H₂O", "H₂O and H₂O"], "bonds_to_the_centre": [{"donor": "Br", "B3LYP-D4_lengths_Å": [2.383], "ωB97M-V_bond_orders": [0.69]}, {"donor": "H₂O", "B3LYP-D4_lengths_Å": [2.076, 2.077, 2.079, 2.082, 2.129], "ωB97M-V_bond_orders": [0.24, 0.23, 0.23, 0.23, 0.18]}], "ωB97M-V_charges_e": {"Fe": 1.86, "Br": -0.55, "H₂O, on average": 0.14}, "ωB97M-V_spin_on_the_centre": 4.31, "most_positive_proton": {"on": "O", "ωB97M-V_charge_e": 0.452, "B3LYP-D4_bond_length_Å": 0.973}, "ωB97M-V_levels_eV": {"highest filled": -10.642, "lowest empty": -2.44}, "ωB97M-V_dipole_D": 18.38, "ωB97M-V_SMD_solvation_energy_kJ_per_mol": -966.2, "B3LYP-D4_zero_point_energy_kJ_per_mol": 327.2, "symmetry_number": 4, "searched": {"relaxations by the learned potential": 396, "constitutions ranked by DFT": 13, "forms that DFT began to relax": 12}, "its_clusters_with_outer_waters": [{"hydrogen_bonds_given_to_the_outer_waters": 10, "hydrogen_bonds_taken_from_them": 1, "ωB97M-V_charge_on_them_e": 0.83, "B3LYP-D4_bonds_to_the_centre_Å": {"Br": [2.463], "H₂O": [2.031, 2.06, 2.075, 2.083, 2.103]}, "ωB97M-V_chemical_potential_less_that_with_no_outer_waters_kJ_per_mol": -70.5}]}, {"species": "Br⁻", "spin": "singlet", "ωB97M-V_most_negative_donor's_charge_e": -1.0, "ωB97M-V_levels_eV": {"highest filled": -8.432, "lowest empty": 1.622}, "ωB97M-V_dipole_D": 0.0, "ωB97M-V_SMD_solvation_energy_kJ_per_mol": -253.0, "B3LYP-D4_zero_point_energy_kJ_per_mol": 0.0, "symmetry_number": 1, "its_clusters_with_outer_waters": [{"hydrogen_bonds_given_to_the_outer_waters": 0, "hydrogen_bonds_taken_from_them": 4, "ωB97M-V_charge_on_them_e": -0.25, "ωB97M-V_chemical_potential_less_that_with_no_outer_waters_kJ_per_mol": -22.8}, {"hydrogen_bonds_given_to_the_outer_waters": 0, "hydrogen_bonds_taken_from_them": 5, "ωB97M-V_charge_on_them_e": -0.27, "ωB97M-V_chemical_potential_less_that_with_no_outer_waters_kJ_per_mol": -19.4}, {"hydrogen_bonds_given_to_the_outer_waters": 0, "hydrogen_bonds_taken_from_them": 4, "ωB97M-V_charge_on_them_e": -0.24, "ωB97M-V_chemical_potential_less_that_with_no_outer_waters_kJ_per_mol": -23.0}]}, {"species": "[FeBr₂(H₂O)₄]⁺", "spin": "sextet", "spins_tried": ["sextet"], "ωB97M-V_⟨S²⟩": 8.758, "coordination_number": 6, "shape": "octahedral", "opposite_each_other": ["Br and H₂O", "Br and H₂O", "H₂O and H₂O"], "bonds_to_the_centre": [{"donor": "Br", "B3LYP-D4_lengths_Å": [2.42, 2.421], "ωB97M-V_bond_orders": [0.6, 0.6]}, {"donor": "H₂O", "B3LYP-D4_lengths_Å": [2.111, 2.112, 2.177, 2.178], "ωB97M-V_bond_orders": [0.22, 0.22, 0.16, 0.16]}], "ωB97M-V_charges_e": {"Fe": 1.74, "Br, on average": -0.6, "H₂O, on average": 0.11}, "ωB97M-V_spin_on_the_centre": 4.23, "most_positive_proton": {"on": "O", "ωB97M-V_charge_e": 0.445, "B3LYP-D4_bond_length_Å": 0.973}, "ωB97M-V_levels_eV": {"highest filled": -9.789, "lowest empty": -2.034}, "ωB97M-V_dipole_D": 19.37, "ωB97M-V_SMD_solvation_energy_kJ_per_mol": -388.0, "B3LYP-D4_zero_point_energy_kJ_per_mol": 263.4, "symmetry_number": 2, "searched": {"relaxations by the learned potential": 264, "constitutions ranked by DFT": 16, "forms that DFT began to relax": 13}, "B3LYP-D4_harmonic_wavenumbers_cm⁻¹": "62i 67 76 93 110 116 119 133 139 147 152 166 203 208 234 279 287 345 348 413 430 446 466 606 633 646 652 1578 1580 1590 1598 3720 3722 3731 3733 3796 3797 3806 3808", "B3LYP-D4_atoms_Å": "Fe 0.000 0.000 0.000; Br 2.136 -1.057 -0.422; Br -0.373 1.222 -2.057; O -1.821 0.853 0.834; O -1.170 -1.638 -0.638; O 0.881 1.609 1.045; O -0.133 -1.049 1.904; H -1.979 -1.438 -1.140; H 0.246 2.095 1.601; H -2.400 1.326 0.213; H 0.679 -1.488 2.210; H 1.639 1.407 1.620; H -1.446 -2.219 0.092; H -0.442 -0.516 2.657; H -2.399 0.224 1.301", "its_clusters_with_outer_waters": [{"hydrogen_bonds_given_to_the_outer_waters": 7, "hydrogen_bonds_taken_from_them": 2, "ωB97M-V_charge_on_them_e": 0.55, "B3LYP-D4_bonds_to_the_centre_Å": {"Br": [2.466, 2.542], "H₂O": [2.018, 2.054, 2.099, 2.163]}, "ωB97M-V_chemical_potential_less_that_with_no_outer_waters_kJ_per_mol": -39.8}], "the_first_cluster's_B3LYP-D4_atoms_Å": "Fe 0.000 0.000 0.000; Br 1.890 -1.077 -1.315; Br -0.396 1.888 -1.536; O -1.503 0.717 1.380; O -1.461 -1.079 -0.879; O 1.247 1.083 1.221; O 0.194 -1.566 1.385; H -1.827 -0.952 -1.797; H 1.145 0.908 2.202; H -2.010 1.463 1.024; H 0.175 -2.489 1.050; H 2.220 1.127 1.015; H -1.874 -1.878 -0.451; H -0.232 -1.548 2.287; H -2.174 0.025 1.634; O -3.558 -4.420 -1.864; H -2.622 -4.596 -2.167; H -3.998 -5.283 -1.832; O -0.555 -3.649 5.326; H -0.844 -3.542 6.247; H -1.039 -4.428 5.009; O -2.498 -3.212 0.339; H -1.655 -3.697 0.409; H -3.013 -3.688 -0.359; O -4.610 -2.435 -3.422; H -5.360 -2.050 -2.942; H -4.301 -3.187 -2.858; O -3.150 -1.262 2.166; H -3.041 -2.015 1.539; H -4.103 -1.125 2.273; O -0.960 -4.706 -2.472; H -0.557 -4.586 -1.589; H -0.672 -3.906 -2.978; O -0.935 -1.410 3.789; H -0.848 -2.218 4.351; H -1.857 -1.385 3.455; O 0.343 -4.003 0.057; H 0.771 -4.733 0.534; H 1.052 -3.600 -0.475; O 0.922 0.624 3.825; H 0.204 -0.048 3.904; H 0.582 1.415 4.270; O -2.412 -0.885 -3.343; H -2.575 -0.010 -3.725; H -3.266 -1.393 -3.412; O -0.155 -2.421 -3.803; H 0.476 -2.020 -3.177; H -0.950 -1.842 -3.743; O 3.850 1.249 0.595; H 4.059 0.501 0.011; H 4.437 1.135 1.359"}], "run_times": ["a search by a learned potential (OrbMol-v2, with a cheap continuum), with single points by B3LYP-D4 in C-PCM water in PySCF, 2 runs (3 to 20 atoms): 18 to 125 s each on 8 vCPUs (AMD EPYC, Intel Xeon).", "relaxation of the likeliest forms by B3LYP-D4 in C-PCM water, in PySCF, 4 runs (15 to 20 atoms): 422 to 904 s each on 8 vCPUs (AMD EPYC, Intel Xeon).", "a search by a learned potential (OrbMol-v2, with a cheap continuum), with single points and forces by B3LYP-D4 in C-PCM water in PySCF, 2 runs (18 to 20 atoms): 234 to 394 s each on 8 vCPUs (AMD EPYC).", "a search by a learned potential (OrbMol-v2, with a cheap continuum and a closed-shell stand-in for the centre), with single points and forces by B3LYP-D4 in C-PCM water in PySCF, 2 runs (15 to 17 atoms): 258 to 288 s each on 8 vCPUs (AMD EPYC, Intel Xeon).", "relaxation of the likeliest forms by B3LYP-D4 in C-PCM water, in PySCF (3 atoms): 17 s on 4 vCPUs (AMD EPYC).", "vibrations by B3LYP-D4 in C-PCM water, in PySCF (3 atoms): 5 s on 4 vCPUs (AMD EPYC).", "def2-TZVPD single points in PySCF, in four functionals in SMD water, and in ωB97M-V also in C-PCM and a vacuum, 10 runs (1 to 20 atoms): 11 to 1,044 s each on 4 vCPUs (AMD EPYC, Intel Xeon).", "vibrations by B3LYP-D4 in C-PCM water, in PySCF, 2 runs (15 to 17 atoms): 338 to 429 s each on 16 vCPUs (AMD EPYC).", "a search of outer waters by a learned potential (OrbMol-v2, with a cheap continuum), 5 runs (37 to 53 atoms): 426 to 1,108 s each on 32 vCPUs (AMD EPYC).", "relaxation with outer waters by B3LYP-D4 in C-PCM water, in PySCF, 5 runs (37 to 53 atoms): 309 to 2,433 s each on 16 vCPUs (AMD EPYC, Intel Xeon).", "vibrations with outer waters by B3LYP-D4 in C-PCM water, in PySCF, 9 runs (37 to 53 atoms): 790 to 4,157 s each on 32 vCPUs (AMD EPYC, Intel Xeon).", "def2-TZVPD single points in PySCF, in three functionals in SMD water (53 atoms): 1,564 s on 16 vCPUs (AMD EPYC).", "single point by B3LYP-D4 in C-PCM water, in PySCF (1 atoms): 13 s on 4 vCPUs (AMD EPYC).", "def2-TZVPD single points in PySCF, in three functionals in SMD water, 3 runs (37 atoms): 606 to 923 s each on 8 vCPUs (AMD EPYC).", "def2-TZVPD single points in PySCF, in three functionals in SMD water (51 atoms): 1,241 s on 32 vCPUs (AMD EPYC)."]}